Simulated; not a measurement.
{"step": "Rh(EtCp)(chd)* → Rh(EtCp)* + chd*", "covered_by": "(EtCp)*, 2 in the cell, or 1.3 a nm²", "abbreviations": {"EtCp": "ethylcyclopentadienyl, C7H9", "chd": "1,3-cyclohexadiene, C6H8"}, "face": "Rh(111)", "about": "Part of a network of reactions for the thermal atomic layer deposition of Rh on itself. The slab was cut from the crystal at rev-vdW-DF2's lattice (a = 3.811 Å), and is 6.6 Å thick, with its lowest 50% of atoms held. In rev-vdW-DF2's tests of this slab with Cl, CO and an adatom, a finer k-mesh than the energies' moved an energy of adsorption by up to 0.01 eV (0.6%), a wider cell (where the site was the same) by 0.04 eV (2.1%), and more held layers by 0.06 eV (3.0%), where the percentages are of those energies' mean size. The clean slab has no moment in rev-vdW-DF2, but r²SCAN+rVV10 has a magnetic state that is 3 meV an atom lower, which isn't used.", "method": "Plane-wave PAW DFT in our DFT code. rev-vdW-DF2 made the structures and vibrations, from starts that learned potentials proposed, and r²SCAN+rVV10, optB88-vdW and RPBE are single points on those structures. optB88-vdW is close kin to rev-vdW-DF2, so their agreement shows little. RPBE has no dispersion, so it binds large fragments too weakly, to the slab and to each other. A star marks what is adsorbed. Energies are electronic, with no zero-point energy unless they say so. PET-MAD ran with D3 dispersion. The slab is Rh100, with its lowest 50 atoms held, in a cell of 1.57 nm² by 27.5 Å, with a dipole correction. Its k-mesh is 2×2 shifted for structures and 3×3 for energies, which are extrapolated from a Gaussian smearing of 0.2 eV. Each energy had a search for lower electronic states. rev-vdW-DF2's also tested for a magnet, and the other methods have spin only where it found one. In a bond or a structure the slab's atoms are marked (s) and the layer's (l), and z is from the slab's highest atom under the layer alone. Atoms count as bonded within 1.22 times the sum of their covalent radii plus 0.1 Å, and hollows of different stacking aren't told apart. Wavenumbers are with the slab held still, so by the reduced mass the stretch of a bond to one of its atoms is too low, by up to about half where that atom is much the lighter. The layer is held still too, so the stretch of a heavy atom's bond to one of its light atoms can be several times too low. The layer's copies are spectators, and whatever the equation names is added to them. Every structure has that same count, which stay whole on the slab but are arranged anew, and its energy is taken against the layer alone, as its own search arranged it, which needn't be the lowest way. What is added can squeeze the spectators into the rest of a small cell, which can cost more than on a wide face at this coverage. Only a metal atom that is added, bare or in a complex, may bond to spectators, and not if one of its ligands is their like. Any other bond to one counts as another species, and so as another step. Whether such a layer would form, or last at a process's temperature, isn't tested here. Each reactant and product is at its lowest found, in a cell of its own with the whole layer. But Rh(EtCp)(chd)* was sought by landing the free molecule, so a lower form may lie behind a barrier. A path may pass through such a form, and the values still count from the given one.", "the_layer_alone_in_rev-vdW-DF2": {"copies_by_their_bonds": {"C to 1 Rh (×5)": 2}}, "search": "The learned potential PET-MAD began 64 scans, tried tops in 176 further arrangements of the spectators, and refined the lowest. DFT tried 1 of its lowest paths, and a lower one may exist. Moves between sites, of the spectators too, are taken to be faster than the step.", "known_errors": ["Against 15 barriers of small molecules on Ru, Rh, Ir and NiAl, derived from measurements (three are those of functionals that match molecular beams, one of them RPBE), the mean absolute error was 0.41 eV (46% of the mean size) in rev-vdW-DF2, 0.50 (55%) in r²SCAN+rVV10, 0.35 (39%) in optB88-vdW and 0.16 (18%) in RPBE. On average rev-vdW-DF2 put the 7 from the gas 0.56 eV (77%) too low, the 5 splittings on the surface 0.29 eV (31%) too low and the 3 recombinations 0.28 eV (22%) too high. In rev-vdW-DF2, 29 differences between them of over 0.2 eV (0.87 on average) were 58% off, and 86% had the right sign. So rev-vdW-DF2 missed our pass mark (0.2 eV and 25%, with differences under 50% off and 85% right in sign). RPBE met it. Trends between faces are barely tested. No measured case had a halogen, a precursor or a large ligand, or was on Mo or a silicide.", "In all 26 whole reactions that were checked against tabulated enthalpies (of metal halides, carbonyls and RuO₄), all four methods put the way from the gaseous precursor to the film too far uphill, by a mean 1.6 to 1.9 eV a molecule (47% to 57% of the mean size). Their spread doesn't show this error, and how it's shared among the steps is unknown.", "That check is of clean faces. Among spectators only two values were checked, water's binding among O on Ru and CO's barrier to burning among O on Rh (with 0.44 of a layer, against the measured 0.5), and the mean absolute error was 0.18 eV (20% of the mean size) in rev-vdW-DF2, 0.33 (37%) in r²SCAN+rVV10, 0.18 (21%) in optB88-vdW and 0.27 (30%) in RPBE. These are too few for a pass.", "A lower arrangement may exist. A fragment that is no step's reactant has seldom had such a start.", "Of 161 random states and tops on covered faces, a search twice as long from another seed found one lower by over 0.1 eV for 29 (18%), by 1.12 eV at most, and only a higher one for 25. It found one for 1 of the 2 that had none.", "In 14 random cases with no spin in the narrower cells, VASP's r²SCAN+rVV10 gave the saddles' heights over their two ends within 0.008 eV of this program's on average (1.0% of their mean size), and 0.04 eV at worst."], "outcome": "On the lowest proposed path DFT couldn't converge this step's saddle, so the barrier is only an estimate, which may be too high or too low. The top is no stationary point: DFT relaxed it with its reacting coordinates held where PET-MAD's path was highest, and with springs on any other bond within the adsorbate that was about to part. Its distances from the slab were held too, as a first relaxation slid away from that point or was otherwise unsound. ", "in_rev-vdW-DF2": {"apart": {"Rh(EtCp)(chd)*": "C to 1 Rh (×3)"}, "at_the_top": {"bonds_to_the_slab_Å": {"C10–Rh(s)": [2.15], "C14–Rh(s)": [2.1], "C20–Rh(s)": [2.51]}, "own_bonds_Å": {"C2–C6": 1.53, "Rh1–C9": 2.13, "C6–C9": 1.5, "Rh1–C10": 2.42, "C9–C10": 1.49, "Rh1–C12": 2.1, "C10–C12": 1.48, "Rh1–C14": 2.4, "C12–C14": 1.48, "Rh1–C16": 2.11, "C9–C16": 1.45, "C14–C16": 1.48, "C18–C20": 1.46, "C20–C22": 1.37, "C22–C24": 1.51, "C24–C27": 1.55, "C18–C30": 1.35, "C27–C30": 1.5}, "bader_charge_e": -0.06, "bader_charges_e": {"Rh1": 0.17, "C2": 0.03, "C6": 0.05, "C9": -0.08, "C10": -0.09, "C12": -0.12, "C14": -0.07, "C16": -0.1, "C18": -0.03, "C20": -0.08, "C22": -0.07, "C24": 0.04, "C27": 0.03, "C30": -0.04}, "work_function_eV": {"the_layer_alone": 4.13, "with_it": 3.52}, "wavenumbers_cm-1": "69i 28 42 49 59 72 83 97 110 113 125 133 146 176 210 221 266 303 307 337 356 421 456 483 501 506 552 607 640 715 725 745 770 779 796 806 812 842 860 876 887 923 927 935 945 960 961 970 979 1012 1035 1051 1116 1132 1149 1162 1166 1212 1213 1237 1242 1271 1277 1294 1309 1323 1344 1359 1380 1381 1397 1423 1432 1438 1523 1611 2472 2751 2833 2901 2909 2915 2931 2960 2982 2997 3005 3006 3020 3034 3054 3079 3113", "to_the_nearest_spectators_Å": ["H23–H(l) 2.13", "H7–H(l) 2.14"]}}, "notes": ["In RPBE the reactant lies above the free molecule at this structure, so barriers and rates from that state mean little there."], "run_times": ["a search for a fragment's layers with the learned potential PET-MAD (196 atoms): 5,414 s on 16 vCPUs (AMD EPYC).", "anneals by molecular dynamics, and relaxations with a learned potential, and not DFT (132 atoms): 115 s on one shared H100.", "relaxations with a learned potential, and not DFT (132 atoms): 2 s on one shared H100.", "rev-vdW-DF2 relaxation of a slab in our DFT code, 4 runs (132 atoms): 278 to 805 s each on 16 vCPUs (AMD EPYC).", "rev-vdW-DF2 single point on a slab in our DFT code, with a search for lower electronic states, 3 runs (132 to 163 atoms): 97 to 1,802 s each on 16 vCPUs (AMD EPYC).", "a search for a fragment's poses with the learned potential PET-MAD (131 atoms): 1,600 s on 16 vCPUs (AMD EPYC).", "a search for a step's saddles with the learned potential PET-MAD, 2 runs (131 to 163 atoms): 7,270 to 8,194 s each on 16 vCPUs (Intel Xeon).", "a search for a fragment's poses among spectators with the learned potential PET-MAD (163 atoms): 739 s on 16 vCPUs (AMD EPYC).", "rev-vdW-DF2 search for a saddle and its ends in our DFT code, with the learned potential PET-MAD choosing the steps (163 atoms): 17,948 s on 16 vCPUs (Intel Xeon).", "r²SCAN+rVV10 single point on a slab in our DFT code, with a search for lower electronic states, 2 runs (132 to 163 atoms): 724 to 1,405 s each on 16 vCPUs (AMD EPYC).", "optB88-vdW single point on a slab in our DFT code, with a search for lower electronic states, 2 runs (132 to 163 atoms): 154 to 244 s each on 16 vCPUs (AMD EPYC).", "RPBE single point on a slab in our DFT code, with a search for lower electronic states, 2 runs (132 to 163 atoms): 144 to 162 s each on 16 vCPUs (AMD EPYC).", "rev-vdW-DF2 relaxation of a held top in our DFT code, with the learned potential PET-MAD choosing the steps (163 atoms): 241 s on 16 vCPUs (AMD EPYC).", "rev-vdW-DF2 force constants of an adsorbate by finite differences in our DFT code, 6 runs (163 atoms): 1,367 to 2,120 s each on 16 vCPUs (AMD EPYC, Intel Xeon)."]}